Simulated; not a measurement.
{"formula": "BaAgGaGe2", "space_group": "I-4m2", "property": "optical response and colour of a metal", "method": {"name": "r²SCAN", "program": "dft", "known_error": "In our tests on 21 metals, its reflectance near 633 nm missed the measured one by 4 percentage points in the median, but by 19 to 28 in copper, TiN and AuAl₂, and in an earlier test by 38 in VN."}, "notes": ["The spectrum is that of independent particles, without local fields or spin–orbit coupling. The free electrons' damping isn't calculated, but taken as 0.1 eV. The transitions between bands are smeared by 0.1 eV, and their lifetimes, which would smooth peaks and dips, are left out.", "A reflectance is a flat surface's at normal incidence, and the colour is that of its mirror reflection in daylight. They and ε are means over polarisations. The film is free-standing and has that mean ε, and the sunlight is AM1.5G. The sphere is far smaller than the wavelength, and a value for a range is a mean over photon energy. The dip is the lowest clear local minimum from 390 to 750 nm, and its place is only rough.", "r²SCAN puts the filled d bands of Ag too high, so any transitions from them begin too low, in a true metal by some tenths of an eV.", "The lowest plasmon is taken as the first energy at which ε₁ rises through zero with an ε₂ under 2, or under 5 if that zero is sharp. The strongest peak of energy loss can lie far higher. Over 8 eV ε₁ often grazes zero, so the plasmon can be many eV wide, and another zero could have counted. Its energy hasn't been tested against measurement."], "values": {"unscreened_plasma_energy_of_free_electrons_eV": 3.14, "least_unscreened_plasma_energy_over_polarisations_eV": 3.01, "polarisation_of_plasmon_and_onset": "none, as they are those of the mean ε", "lowest_plasmon_eV": 12.41, "interband_onset_eV": null, "reflectance_percent": {"450 nm": 52, "550 nm": 54, "633 nm": 50, "650 nm": 49}, "permittivity_at_633_nm": {"ε1": 7.3, "ε2": 19}, "dip_in_reflectance": {"wavelength_nm": 690, "reflectance_percent": 48}, "interband_ε2": {"0.5 eV": 51, "0.75 eV": 39, "1 eV": 28, "1.25 eV": 25, "1.5 eV": 22, "2 eV": 20, "3 eV": 16, "5 eV": 7.0}, "colour_CIELAB": {"L*": 78, "a*": -2, "b*": 2, "C*": 3}, "sunlight_absorbed_by_an_opaque_piece_percent": 45, "daylight_through_a_10_nm_film_percent": 21, "width_of_hyperbolic_range_eV": 0.0, "absorption_of_a_small_sphere_in_water_um2_per_um3": {"400 to 700 nm": 13, "700 to 1350 nm": 6.2}, "mean_interband_ε2_from_800_to_2500_nm": 32}, "structure": {"cell": {"a": 4.643, "c": 10.618}, "sites": [["Ba", "2a", 0, 0, 0], ["Ag", "2c", 0, 0.5, 0.25], ["Ga", "2d", 0, 0.5, 0.75], ["Ge", "4e", 0, 0, 0.3802]], "relaxed_in": "r²SCAN", "starting_structure": "a calculated one from the Alexandria database"}, "ground_state": {"method": "r²SCAN", "program": "dft", "energy_above_hull_meV_per_atom": 45, "magnetic_order": "none"}, "notes_on_the_results": {"notes": ["The free electrons' plasma energy is 3.14 eV (3.2 across c and 3.0 along c). The mean ε₁ first rises through zero at 1.00 eV, but with an ε₂ of 29 that is too damped to count as a plasmon. The lowest zero that is sharp, or has little loss, is the plasmon at 12.41 eV.", "Up to 8 eV, the mean ε₂ of the transitions between bands has a local peak of 23 at 2.2 eV. It is already over 1 at 0.3 eV, the lowest energy that is looked at, so no onset is given. A clear window, in which it stays under 1 just above the plasmon, is looked for only where the plasmon lies under 5 eV.", "At 633 nm, by axis, ε is 13 + 17i across c and −3.4 + 22i along c. Depending on the polarisation, it reflects 46% across c and 58% along c, a contrast of 12 points.", "The absorption of a small sphere of it in water has no strong, clear peak between 0.5 and 5 eV, but rises to 76 μm² per μm³ by 5 eV. The sphere's plasmon needs ε₁ near −3.5 and a small ε₂.", "From 1.55 eV to 2.41 eV, ε₁ is negative for one polarisation and positive for another, and that is the widest of several such stretches. But to count as hyperbolic it has to be larger in size than ε₂ in both, and no such range is 0.05 eV wide. Within that stretch it comes nearest at 2.16 eV, where ε is 6.8 + 25i across c and −3.5 + 19i along c."]}, "run_times": {"this_property": ["r²SCAN single point with independent-particle optics (5 atoms, 512 k-points, 75 bands, k·p interpolation between the k-points): 55 s on 4 vCPUs (AMD EPYC)."]}}